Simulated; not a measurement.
{"formula": "NiP2TeO9", "space_group": "Pnma", "property": "refractive index and optical absorption", "method": {"name": "r²SCAN+U by independent particles, moved to HSE06's gap, without excitons, local fields, phonons or spin–orbit coupling", "program": "dft", "known_error": "We have no test on magnets, and in our tests on 54 other crystals with direct gaps over 1.2 eV, it missed the refractive index measured below the gap by 3% on average."}, "notes": ["In a magnet one shift for all transitions is crude, and those within an ion's own shell, which colour many such crystals, are missing. If p, d or f levels of Te form a band edge, spin–orbit coupling mixes them, which can brighten a weak or forbidden transition, though not one that parity forbids.", "The onsets share the error of HSE06's gap. In our tests on 44 magnetic insulators of 3d metals, HSE06 missed the measured gap, mostly an edge of absorption, by 0.7 eV on average, and was usually too wide.", "The remaining notes are on the crystal's structure and ground state.", "In our tests on oxides of divalent Mn or Ni, the gap in r²SCAN with a U was mostly too narrow, by up to 1.8 eV.", "r²SCAN+U can choose the wrong magnetic order, or give one to a crystal that really has none."], "structure": {"cell": {"a": 13.841, "b": 6.32, "c": 7.873}, "sites": [["Ni", "4a", 0, 0, 0], ["P", "4c", 0.0544, 0.25, 0.3419], ["P", "4c", 0.1925, 0.25, 0.9244], ["Te", "4c", 0.3797, 0.25, 0.8438], ["O", "4c", 0, 0.25, 0.1774], ["O", "4c", 0.2519, 0.25, 0.7446], ["O", "4c", 0.2931, 0.25, 0.0352], ["O", "4c", 0.4608, 0.25, 0.6615], ["O", "4c", 0.4894, 0.25, -0.0008], ["O", "8d", 0.1239, 0.0593, 0.3591], ["O", "8d", 0.1389, 0.048, 0.9497]], "relaxed_in": "r²SCAN+U (U = 2.4 eV on Ni)", "starting_structure": "a calculated one from the Materials Project"}, "values": {"refractive_index_at_long_wavelengths": 1.7, "electronic_permittivity": 2.89, "refractive_index_at_589_nm": 1.73, "refractive_index_at_589_nm_by_polarisation": {"along a": 1.75, "along b": 1.73, "along c": 1.7}, "birefringence_at_long_wavelengths": 0.048, "birefringence_at_589_nm": 0.048, "abbe_number": 35, "onset_of_direct_absorption_at_1_per_μm_eV": 3.4, "onset_above_band_gap_eV": 0.19, "onset_of_direct_absorption_at_10_per_μm_eV": 5.49, "direct_absorption_at_589_nm_per_μm": 0, "efficiency_of_an_ideal_solar_cell_0.5_μm_thick_by_direct_absorption_percent": 1.4}, "ground_state": {"method": "r²SCAN+U", "program": "dft", "energy_above_hull_meV_per_atom": 67, "magnetic_order": "antiferromagnetic"}, "notes_on_the_results": {"notes": ["Every transition is moved up by 1.04 eV, which makes the least direct gap 3.23 eV, as in HSE06. The band gap in HSE06 is 3.21 eV, and without phonons nothing is absorbed between the two.", "The transition across r²SCAN+U's least direct gap, at Γ, is forbidden or nearly so: its Kane energy 2|p|²/m is under 0.01 eV. The first transition at that point whose mean Kane energy is 1 eV or more lies 2.28 eV higher.", "The polarisations' onsets lie close together: their spread, from where one reaches 1 per μm to where all do, is 0.04 eV.", "Up to 10 eV, the mean ε₂, smoothed by 0.1 eV, has peaks of 0.96 at 6.3 eV, 0.94 at 6.9 eV, 1.0 at 7.8 eV and 2.3 at 9.8 eV."]}, "run_times": {"this_property": ["HSE06 single point with band energies (52 atoms, 18 k-points, bands at 6 k-points, spin-polarised): 2.8 min on 32 vCPUs (Intel Xeon).", "r²SCAN+U single point with independent-particle optics (52 atoms, 60 k-points, 30-point k-mesh for the optics, 366 bands, k·p interpolation between the k-points, spin-polarised): 6.7 min on 16 vCPUs (Intel Xeon).", "r²SCAN+U single point with independent-particle optics (52 atoms, 60 k-points, 1 k-point for the optics, 92 empty bands, spin-polarised): 4.9 min on 16 vCPUs (Intel Xeon).", "Together these used 4.6 vCPU-hours."]}}